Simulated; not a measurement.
{"step": "C2H5* → CH3CH* + H*", "face": "TaSi₂(10-12)", "about": "Part of a network of reactions for the thermal atomic layer deposition of TaSi2 on itself. The slab was cut from the crystal at rev-vdW-DF2's lattice (a = 4.800, c = 6.586 Å), and is 7.6 Å thick, with its lowest 52% of atoms held and Si outermost. In rev-vdW-DF2 it had the lowest surface energy of 24 endings of 6 low-index faces that aren't polar, each in its smallest cell, at chemical potentials midway between those of the film's equilibria with its two neighbouring solids. In rev-vdW-DF2's tests of this slab with Cl, CO and an adatom, a finer k-mesh than the energies' moved an energy of adsorption by up to 0.009 eV (0.6%), a wider cell (where the site was the same) by 0.01 eV (0.7%), and more held layers by 0.06 eV (3.8%), where the percentages are of those energies' mean size.", "method": "Plane-wave PAW DFT in our DFT code. rev-vdW-DF2 made the structures and vibrations, from starts that learned potentials proposed, and r²SCAN+rVV10, optB88-vdW and RPBE are single points on those structures. optB88-vdW is close kin to rev-vdW-DF2, so their agreement shows little, and RPBE has no dispersion, so it binds large fragments too weakly. A star marks what is adsorbed. Each fragment is alone in its cell on a clean face, where a film that grows is crowded and rough. Energies are electronic, with no zero-point energy unless they say so. The slab is Ta27Si60, with its lowest 45 atoms held, in a cell of 1.53 nm² by 25 Å, with a dipole correction. Its k-mesh is 2×2 shifted for structures and 3×3 shifted for energies, which are extrapolated from a Gaussian smearing of 0.2 eV. Each energy had a search for lower electronic states. rev-vdW-DF2's also tested for a magnet, and the other methods have spin only where it found one. Wavenumbers are with the slab held still, so by the reduced mass the stretch of a bond to one of its atoms is too low, by up to about half where that atom is much the lighter. Reactants and products are each at their lowest found, and apart, from runs that aren't among those timed here. Atoms count as bonded within 1.22 times the sum of their covalent radii plus 0.1 Å, and hollows of different stacking aren't told apart.", "search": "The learned potential PET-MAD began 18 scans and 40 guesses with the bonds half made, and refined the lowest, which it also tried at 24 other places. Another learned potential climbed from 32 copies of the lowest tops. DFT tried 3 of the lowest paths, and a lower one may exist. Moves between sites and conformers are taken to be faster than the step. One calculator jumped between all these structures, which is the likely cause of any warning on its trajectory's energy.", "known_errors": ["Against 15 barriers of small molecules on Ru, Rh, Ir and NiAl, derived from measurements (three are those of functionals that match molecular beams, one of them RPBE), the mean absolute error was 0.41 eV (46% of the mean size) in rev-vdW-DF2, 0.50 (55%) in r²SCAN+rVV10, 0.35 (39%) in optB88-vdW and 0.16 (18%) in RPBE. On average rev-vdW-DF2 put the 7 from the gas 0.56 eV (77%) too low, the 5 splittings on the surface 0.29 eV (31%) too low and the 3 recombinations 0.28 eV (22%) too high. In rev-vdW-DF2, 29 differences between them of over 0.2 eV (0.87 on average) were 58% off, and 86% had the right sign. So rev-vdW-DF2 missed our pass mark (0.2 eV and 25%, with differences under 50% off and 85% right in sign). RPBE met it. Trends between faces are barely tested. No measured case had a halogen, a precursor or a large ligand, or was on Mo or a silicide.", "A random 162 steps were searched again on PET-MAD alone, about three times as hard and from another seed. In rev-vdW-DF2 its top was over 0.1 eV lower (about 14% of a typical barrier) in 24, and that much higher in 11. Only 10 of the lower ones were converged saddles that lead to the products, and those were at most 0.5 eV lower.", "As a test of the program alone, VASP made r²SCAN+rVV10 single points on the same structures for 1099 steps of smaller fragments without spin. Its barriers differed from our DFT code's by a mean 0.004 eV (0.6% of their mean size), and by at most 0.03."], "outcome": "The top is a saddle that was converged on DFT's forces, with a negative curvature along its mode. DFT relaxations from its two sides gave the structures before and after it. Those could stop at 0.05 eV/Å, so either may be a shelf and no true minimum.", "top_above_the_reactants_eV": {"rev-vdW-DF2": 0.75, "r²SCAN+rVV10": 0.86, "optB88-vdW": 0.77, "RPBE": 0.81, "range": "0.11 eV, 14% of their mean size (0.11 eV without RPBE)"}, "reaction_energy_eV": {"rev-vdW-DF2": 0.21, "r²SCAN+rVV10": 0.25, "optB88-vdW": 0.21, "RPBE": 0.3, "range": "0.09 eV, 37% of their mean size (0.04 eV without RPBE)", "signs": "agree"}, "rates": {"about": "By transition-state theory, at kT/h over the highest in free energy of the top and the two sides, with no tunnelling, diffusion or count of equivalent paths. Where two fragments meet, a constant is per site, and is to be multiplied by both coverages. The adsorbate's atoms vibrate harmonically on a rigid slab, with imaginary modes and those under 50 cm⁻¹ raised to that, which understates the entropy of what is loosely bound.", "°C": [200, 300, 400], "forward": {"rev-vdW-DF2_zero_point_change_to_the_top_eV": -0.14, "rev-vdW-DF2_prefactor_over_the_top_at_300_°C_per_s": "6.0e+12", "log10_rate_constant_per_s": {"rev-vdW-DF2": [6.3, 7.5, 8.3], "r²SCAN+rVV10": [5.1, 6.5, 7.5], "optB88-vdW": [6.0, 7.2, 8.1], "RPBE": [5.5, 6.9, 7.8], "range": [1.2, 1.0, 0.8], "range_without_RPBE": [1.2, 1.0, 0.8]}}, "backward": {"rev-vdW-DF2_zero_point_change_to_the_top_eV": -0.02, "rev-vdW-DF2_prefactor_over_the_top_at_300_°C_per_s": "1.0e+13", "log10_rate_constant_per_s": {"rev-vdW-DF2": [7.5, 8.5, 9.2], "r²SCAN+rVV10": [6.7, 7.8, 8.6], "optB88-vdW": [7.2, 8.2, 9.0], "RPBE": [7.7, 8.7, 9.4], "range": [1.0, 0.9, 0.8], "range_without_RPBE": [0.8, 0.7, 0.6]}}}, "in_rev-vdW-DF2": {"apart": {"C2H5*": "C to 1 Si and 1 Ta; H to 1 Ta", "CH3CH*": "C to 1 Si and 1 Ta", "H*": "H to 1 Si and 1 Ta"}, "along_the_path": {"before": {"eV_against_the_top_on_the_structures_mesh": -0.73, "parting_C1–H2_Å": 1.14, "bonded": "C to 1 Si and 1 Ta; H to 1 Ta"}, "top": {"eV_against_the_top_on_the_structures_mesh": 0.0, "parting_C1–H2_Å": 1.75, "bonded": "C to 1 Si and 1 Ta; H to 1 Ta"}, "after": {"eV_against_the_top_on_the_structures_mesh": -0.33, "parting_C1–H2_Å": 2.55, "bonded": "C to 1 Si and 1 Ta; H to 1 Si and 1 Ta"}}, "at_the_top": {"bonds_to_the_slab_Å": {"C1–Si(s)": [1.88], "C1–Ta(s)": [2.41], "H2–Ta(s)": [1.84]}, "own_bonds_Å": {"C1–H3": 1.1, "C1–C4": 1.52, "C4–H5": 1.1, "C4–H6": 1.1, "C4–H7": 1.1}, "bader_charge_e": -1.06, "bader_charges_e": {"C1": -0.93, "H2": -0.21, "H3": 0.03, "C4": 0.04, "H5": -0.01, "H6": 0.01, "H7": 0.0}, "work_function_eV": {"clean": 4.94, "with_it": 4.68}, "d_band_centre_of_the_bonded_atoms_when_clean_eV": 0.62, "largest_move_of_a_slab_atom_Å": 0.14, "wavenumbers_cm-1": "916i 85 165 215 268 350 532 558 926 952 1001 1031 1202 1356 1428 1432 1662 2916 2967 2976 2990", "structure_Å": "C1 0.00 0.00 1.29; H2 1.37 1.05 0.98; H3 -0.49 0.91 1.67; C4 0.56 -0.87 2.41; H5 0.89 -1.85 2.03; H6 -0.20 -1.05 3.18; H7 1.43 -0.39 2.89; Ta(s) 1.27 0.37 -0.73; Si(s) -1.12 -0.85 0.04"}}, "run_times": ["a search for a fragment's poses with the learned potential PET-MAD (94 atoms): 201 s on 16 vCPUs (Intel Xeon).", "a search for a step's saddles with the learned potential PET-MAD (94 atoms): 1,392 s on 16 vCPUs (Intel Xeon).", "rev-vdW-DF2 search for a saddle and its ends in our DFT code, with the learned potential PET-MAD choosing the steps (94 atoms): 1,926 s on 16 vCPUs (Intel Xeon).", "rev-vdW-DF2 relaxation of a slab in our DFT code (87 atoms): 36 s on 16 vCPUs (AMD EPYC).", "rev-vdW-DF2 single point on a slab in our DFT code, with a search for lower electronic states, 3 runs (87 to 94 atoms): 24 to 328 s each on 16 vCPUs (AMD EPYC).", "r²SCAN+rVV10 single point on a slab in our DFT code, with a search for lower electronic states, 2 runs (87 to 94 atoms): 135 to 206 s each on 16 vCPUs (AMD EPYC).", "optB88-vdW single point on a slab in our DFT code, with a search for lower electronic states, 2 runs (87 to 94 atoms): 43 to 151 s each on 16 vCPUs (AMD EPYC, Intel Xeon).", "RPBE single point on a slab in our DFT code, with a search for lower electronic states, 2 runs (87 to 94 atoms): 48 to 65 s each on 16 vCPUs (AMD EPYC).", "searches for saddles and their ends with a learned potential, and not DFT (94 atoms): 17 s on one shared H100.", "rev-vdW-DF2 force constants of an adsorbate by finite differences in our DFT code, 2 runs (94 atoms): 448 to 452 s each on 16 vCPUs (AMD EPYC)."]}